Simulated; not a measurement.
{"formula": "In2TeS5", "space_group": "P1", "property": "Pockels effect", "method": {"name": "r²SCAN perturbation theory for χ⁽²⁾, the Raman tensors and the Born charges, and r²SCAN+rVV10 finite displacements for the vibrations at Γ, in a clamped cell at 0 K and at low optical frequency", "program": "The DFT code, with our own scripts for combining those by Veithen, Gonze and Ghosez's formula", "known_error": "In our tests on ten bulk crystals with gaps over 1.5 eV in r²SCAN, a main entry was typically 16% from the measured one and 0.6 to 1.3 times it, but three or four times off against films of AlN and GaN, and other entries were rougher."}, "notes": ["r is in Voigt's notation, with x along a and y in the plane of a and b. Symmetry gives the entries that aren't listed, and all change sign in the inverted crystal.", "Each largest value is over all polarisations of the light and directions of the field. The field's sense, which isn't given, is the one that makes r positive, and its parts' signs follow that.", "A field E changes the refractive index n by −n³rE/2.", "The electrons' and the ions' parts are given for the six largest entries only.", "The values leave out spin–orbit coupling.", "The remaining notes are on the crystal's structure and ground state.", "The gap in r²SCAN+rVV10 is typically 20 to 30% too narrow, by our tests."], "values": {"largest_r_pm_per_V": 10.4, "largest_n3r_pm_per_V": 168, "largest_n3r_over_the_permittivity_along_the_field_pm_per_V": 13.2, "of_the_largest_r": {"light_polarised": "at θ = 62° from z and φ = −20° from x", "field": "at θ = 26° from z and φ = −44° from x", "electrons_part_pm_per_V": 2.96, "ions_part_pm_per_V": 7.43, "clamped_permittivity_along_the_field": 22.0, "vibrations_that_give_most": [{"frequency_cm-1": 42, "part_pm_per_V": 3.4, "kinetic_energy": "59% on In and 38% on S"}, {"frequency_cm-1": 170, "part_pm_per_V": 2.18, "kinetic_energy": "87% on S"}, {"frequency_cm-1": 87, "part_pm_per_V": -1.3, "kinetic_energy": "59% on In, 25% on S and 16% on Te"}]}, "of_the_largest_n3r": {"light_polarised": "at θ = 61° from z and φ = −35° from x", "field": "at θ = 25° from z and φ = −48° from x", "refractive_index": 2.568, "r_pm_per_V": 9.92, "electrons_part_pm_per_V": 2.7, "ions_part_pm_per_V": 7.22, "vibrations_that_give_most": [{"frequency_cm-1": 42, "part_pm_per_V": 3.85, "kinetic_energy": "59% on In and 38% on S"}, {"frequency_cm-1": 170, "part_pm_per_V": 1.38, "kinetic_energy": "87% on S"}]}, "of_the_largest_n3r_over_the_permittivity": {"light_polarised": "at θ = 47° from z and φ = −31° from x", "field": "at θ = 61° from z and φ = 12° from x", "refractive_index": 2.563, "r_pm_per_V": 6.54, "electrons_part_pm_per_V": 2.58, "ions_part_pm_per_V": 3.96, "clamped_permittivity_along_the_field": 8.3, "vibrations_that_give_most": [{"frequency_cm-1": 288, "part_pm_per_V": 0.81, "kinetic_energy": "87% on S and 12% on In"}, {"frequency_cm-1": 356, "part_pm_per_V": 0.81, "kinetic_energy": "87% on S and 12% on In"}]}, "r_pm_per_V": {"r13": 5.9, "r31": 5.4, "r53": 5.34, "r33": -3.02, "r11": 2.36, "r23": 2.28, "r63": -2.25, "r12": -1.89, "r43": -1.62, "r32": -1.59, "r21": 1.24, "r52": -1.17, "r51": 1.08, "r42": 0.96, "r61": 0.91, "r62": 0.63, "r41": 0.16, "r22": 0.08}, "electrons_parts_pm_per_V": {"r13": 1.52, "r31": 1.33, "r53": 1.48, "r33": -0.77, "r11": 1.14, "r23": 1.02}, "ions_parts_pm_per_V": {"r13": 4.37, "r31": 4.07, "r53": 3.86, "r33": -2.26, "r11": 1.21, "r23": 1.27}, "refractive_indices_for_light_polarised": {"at θ = 70° from z and φ = 43° from x": 2.205, "at θ = 74° from z and φ = 139° from x": 2.566, "at θ = 26° from z and φ = −95° from x": 2.714}}, "structure": {"cell": {"a": 6.708, "b": 6.809, "c": 6.78, "alpha": 112.81, "beta": 98.18, "gamma": 120.93}, "sites": [["In", "1a", 0, 0, 0], ["In", "1a", 0.2799, 0.6276, 0.8817], ["Te", "1a", 0.0025, 0.5732, 0.2922], ["S", "1a", 0.2342, 0.4301, 0.4095], ["S", "1a", 0.239, 0.9212, 0.7754], ["S", "1a", 0.3258, 0.9517, 0.2963], ["S", "1a", 0.6328, 0.6148, 0.9713], ["S", "1a", 0.8805, 0.2384, 0.8499]], "relaxed_in": "r²SCAN+rVV10", "starting_structure": "a calculated one from the Alexandria database"}, "ground_state": {"method": "r²SCAN+rVV10", "program": "dft", "energy_above_hull_meV_per_atom": 114, "magnetic_order": "none"}, "notes_on_the_results": {"notes": ["The electrons' response keeps r²SCAN's own gap, which is about 2.0 eV on its k-mesh, though a mesh can miss the band edges. The cell is clamped, as above its acoustic resonances, so the part that a piezoelectric strain adds is left out."]}, "run_times": {"this_property": ["r²SCAN DFPT Raman tensors and χ⁽²⁾ with their ground state (8 atoms, 4×4×4 k-mesh, 6×6×6 k-mesh for the density and further k-points of its own for the field's response): 2.2 min on 16 vCPUs (AMD EPYC).", "r²SCAN+rVV10 finite-difference Γ-point phonons with their ground state (8 atoms, 80 k-points): 3.5 min on 16 vCPUs (AMD EPYC).", "r²SCAN DFPT permittivity and Born charges with their ground state (8 atoms, 80 k-points, further k-points of its own for the field's response): 38 s on 16 vCPUs (AMD EPYC).", "Together these used 1.7 vCPU-hours."]}}